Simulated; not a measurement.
{"defect": "a vacancy of O", "passivant": "2 F", "place": "5.7 Å into the amorphous SiO₂ from interface 1, orthorhombic Hf₀.₅Zr₀.₅O₂(100) under amorphous SiO₂", "stack": "orthorhombic Hf₀.₅Zr₀.₅O₂(100) on amorphous SiO₂", "series": ["the passivants of one O vacancy (at O149, a vacancy of O) in a stack of orthorhombic Hf₀.₅Zr₀.₅O₂(100) on amorphous SiO₂, by the passivant", "2 F at the O vacancy of amorphous SiO₂ in a stack of orthorhombic Hf₀.₅Zr₀.₅O₂(100) on amorphous SiO₂, by its depth at interface 1, orthorhombic Hf₀.₅Zr₀.₅O₂(100) under amorphous SiO₂"], "model": "The clean cell has 261 atoms and is 11.3 × 11.3 Å in the plane. It repeats 13 Å of orthorhombic Hf₀.₅Zr₀.₅O₂ and 13 Å of amorphous SiO₂, with no vacuum. The periodic stack has 13 Å of orthorhombic Hf₀.₅Zr₀.₅O₂(100), at its own lattice, and 13 Å of amorphous SiO₂, with two abrupt interfaces and no hydrogen. The crystal's longest axis is normal to the interfaces, so it is polarised along them, and not across them. The glass was melted and quenched between the crystal's faces, with springs to keep the crystal whole, on the learned potential NEP89, and then annealed on the learned potential PET-MAD, while a restraint kept the layers from polarising along the normal. This one was chosen from 8 that r²SCAN relaxed, by their energies, gaps, built-in fields and odd coordinations. It was made with Hf, of which Zr then replaced half, in an ordered pattern. r²SCAN aged it by keeping whichever of 252 local disturbances lowered it, and relaxed its atoms and its period. It is one model of many possible local structures.", "method": "Plane-wave PAW DFT in our DFT code, with waves that fade out about a cutoff of 510 eV and end at 561, the one k-point (¼, ¼, ¼) and 0.01 eV of Gaussian smearing. The meta-GGA r²SCAN and the screened hybrid HSE06 each relaxed all the atoms, at a fixed lattice. The learned potential PET-MAD, which knows no charge, relaxed 48 starts of the bare defect and 54 with the passivant, and proposed their forms. Rough neutral single points, and then the relaxed states' orbitals, suggested which charges could be stable with the Fermi level between about -0.4 and 7.0 eV on HSE06's scale below. No charge past ±4 was tried, nor past ±2 in a cell that differs from the clean one only by an O atom or an added H. r²SCAN relaxed the likeliest forms, and any that were built by rule, with the charge +2, +1 or 0 when bare and +2, +1 or 0 with the passivant. In each charge that the bare defect or the passivated one held, it also relaxed any new form among the lowest two that another learned potential found from those forms and 32 or more distortions. For the bare and the passivated defect that search had two rounds, whose starts and forms are counted together, repeats included. The second had more and other distortions, and handed up to twice as many forms to r²SCAN. In the end each charge's Gaussian was moved across the layers from the defect's centre, by its fitted dipole over that charge and by 4 Å at most. The dipole was fitted again there, and that correction is the one used unless it gave a lower energy. The forms were then ranked again. HSE06 relaxed the lowest of them, and further starts. Each charge's lowest state was then solved again with a free spin and a search for lower electronic states. A charge counts only if it stays at the defect, and its periodic images are removed by this study's own solution of Komsa and Pasquarello's model for layered dielectrics. The single points are only of the charges that HSE06 holds. So small a cell can't show a shallow level. A layer's band edges are calculated apart, in the same functional on a k-mesh, and lined up by the potential at its inner atoms. They are the bulk material's, and lack a thin layer's confinement, though a monolayer's are those of the lone sheet. A crystal's have r²SCAN's shift from spin–orbit coupling, which nothing else has, and a glass's lie in the tails of its bands. No energy has vibrations or temperature.", "known_errors": "Against 10 measured activation energies of H₂'s reaction with dangling bonds and of the H's loss, with zero-point terms, HSE06 was 0.35 eV off on average (16% of their size). That missed our marks, but beat predicting no change between like cases. The others' mean misses were: HISS 0.36 eV (17%), r²SCAN 0.39 eV (18%). At the Si and Ge of a channel, its barriers counted from H₂ in the gas were on average 0.33 eV too low (21%), and its energies to free an H atom 0.48 eV too high (18%). Some of the measured barriers count from H₂ dissolved in the oxide, which could move that first error by 0.1 eV (6%) either way. Those are all in Si, SiGe, SiC or SiO₂, and no other material's, passivant's or step's energy was checked. r²SCAN's anharmonic X–H stretches were on average 2.6% from 12 measured ones, some of them on free surfaces. That failed our check, as it did no better between like cases than predicting no change. Against 10 measured levels of dangling bonds at Si and SiC under SiO₂, HSE06 was 0.58 eV off on average (28% of the gap). That failed our check, as it did no better between like cases than predicting no change. On Si its +1/0 levels were on average 0.31 eV too low (28%), and its 0/−1 levels 0.13 eV too high (12%). On SiC those of a C adatom over a second-layer C, which may not be the measured centre, were 2.01 eV too high (62%). Against 46 measured levels of main-group defects in bulk crystals, placed in the middle of such stacks' channels, HSE06 gave a value for 43, and was 0.13 eV off on average (7% of the gap). That missed our marks, but beat predicting no change between like cases. Against 24 measured levels of transition metals placed likewise, HSE06 was 0.18 eV off on average (13% of the gap). That passed our check. Against 9 measured levels in insulators, which are less surely assigned, HSE06 gave a value for 7, and was 0.54 eV off on average (8% of the insulator's calculated gap), mostly too low. That missed our marks, but beat predicting no change between like cases. Against 36 measured valence offsets at insulators, HSE06 was 0.73 eV off on average (36% of their size), mostly too low. That missed our marks, but beat predicting no change between like cases. HSE06's isotropic hyperfine couplings were a median of 22% from 9 measured ones. That missed our marks, but beat predicting no change between like cases. A 4×4 k-mesh moved r²SCAN's formation energies of seven defects by up to 0.03 eV (about 1%) in a stack on Si that is 12 Å wide, and a Si vacancy's by 0.18 eV (about 5%) in one of 11 Å. The search for forms had one round unless the method says two, and it can miss a lower one, above all in a glass. After one round, a harder search put some charge over 0.1 eV lower in r²SCAN in 18 of 70 random defects, by 0.55 eV on average (19% of those formation energies) and up to 1.3. After two, a third round did so in 8 of 50 others, by 0.47 eV on average (23% of those formation energies) and up to 1.0. A state with fewer than two unpaired electrons had our DFT code's light search for lower electronic states, and its standard one lowered none of 180 such states. In 139 defects, VASP's r²SCAN levels on the same structures differed by 0.02 eV on average (0.8% of the first layer's HSE06 gap). In 73 cases drawn at random, a wider search from another seed found a passivated form over 0.1 eV lower in r²SCAN for 21, by up to 3.44 eV (74% of its binding energy). In 69 cases, VASP's r²SCAN binding energy on the same structures differed by 0.03 eV on average (0.5%).", "notes": ["The lone interstitial: In HSE06's charge −1 it brings the new bond Si164–F262. Charge +1 is lower in part of the gap, with holes in a new bond between two of the stack's anions beside the F.", "Bare: In HSE06 these atoms have left their sites in the clean stack, by up to 2.1 Å: in charge +2 and +1, O196. The energies and levels of such a charge include that rearrangement.", "Bare: In HSE06's charge +2 and +1 the stack has rebonded well beyond the defect, and an atom over 5 Å away has moved by over 1 Å. Its energy and levels include that rearrangement.", "Bare: The defect may have further levels in its own layer's wider gap, since a charge whose orbital lies in the bands of orthorhombic Hf₀.₅Zr₀.₅O₂ can't be kept on it here.", "With the passivant: Other charges were tried only in r²SCAN, which gave none that HSE06 took up. This cell can't show a shallow level.", "With the passivant: The defect may have further levels in its own layer's wider gap, since a charge whose orbital lies in the bands of orthorhombic Hf₀.₅Zr₀.₅O₂ can't be kept on it here."], "conventions": "Edges, levels and orbitals count from each functional's own valence edge of orthorhombic Hf₀.₅Zr₀.₅O₂, where that layer comes nearest to the bare defect, though a lone interstitial inside that layer counts from the edge at its own place. A built-in field makes that edge vary with depth, which moves any energy that changes the charge. A binding energy is what it takes to remove the passivant, and a reaction energy is negative where passivation gives energy off. An energy at an edge or at mid-gap has the Fermi level there in orthorhombic Hf₀.₅Zr₀.₅O₂, and each defect in its lowest held charge. Atoms keep their numbers in the clean stack, added ones follow those, and z runs across the layers. Each near atom is at its periodic image nearest the defect, so a bond may cross the cell's edge. An IAO charge is an atom's charge in our DFT code's intrinsic atomic orbitals.", "band_edges_eV": {"HSE06": {"orthorhombic Hf₀.₅Zr₀.₅O₂": {"valence": 0.0, "conduction": 5.57}, "amorphous SiO₂": {"valence": -0.43, "conduction": 7.04}}, "HISS": {"orthorhombic Hf₀.₅Zr₀.₅O₂": {"valence": 0.0, "conduction": 6.44}, "amorphous SiO₂": {"valence": -0.46, "conduction": 8.08}}, "TASK": {"orthorhombic Hf₀.₅Zr₀.₅O₂": {"valence": 0.0, "conduction": 5.2}, "amorphous SiO₂": {"valence": -0.42, "conduction": 8.08}}, "r²SCAN": {"orthorhombic Hf₀.₅Zr₀.₅O₂": {"valence": 0.0, "conduction": 4.45}, "amorphous SiO₂": {"valence": -0.33, "conduction": 6.04}}, "G₀W₀ from HSE06, in the bulk crystal, on HSE06's scale, with no like correction to the defect's levels": {"known_error": "G₀W₀'s edges aren't shown to be better than the hybrids'. It has no vertex terms or vibrations, its gap of Si is 1.41 eV, or 26% over the 1.12 measured at room temperature, and a start from r²SCAN made seven crystals' gaps 6 to 15% narrower.", "orthorhombic Hf₀.₅Zr₀.₅O₂": {"valence": -0.77, "conduction": 5.62}}}, "binding_energy_eV": {"against 2 free F atoms": {"with both in charge 0": {"HSE06": 11.32, "HISS": 11.62, "r²SCAN": 11.87}, "at the valence edge": {"HSE06": 5.31, "HISS": 4.4, "r²SCAN": 7.33}, "at mid-gap": {"HSE06": 10.88, "HISS": 10.84, "r²SCAN": 11.78}, "at the conduction edge": {"HSE06": 11.32, "HISS": 11.62, "r²SCAN": 11.87}}, "against 2 separate atoms of interstitial F, as found at one place 5.9 Å into the amorphous SiO₂": {"at the valence edge, with that as the fluoride ion": {"HSE06": 6.9, "r²SCAN": 6.9}, "at mid-gap, with that as the fluoride ion": {"HSE06": 6.9, "r²SCAN": 6.9}, "at the conduction edge, with that as the fluoride ion": {"HSE06": 1.77, "r²SCAN": 2.55}, "at the valence edge, with that in its lowest charge, which in HSE06 is +1": {"HSE06": 0.75, "r²SCAN": 3.99}}}, "reaction_energy_at_mid-gap_eV": {"exchanging atoms with F₂ molecules": {"HSE06": -9.32, "HISS": -9.55, "r²SCAN": -10.07}, "from 2 HF, giving off H₂": {"HSE06": -3.51, "HISS": -3.47, "r²SCAN": -4.43}}, "effect on the gap of orthorhombic Hf₀.₅Zr₀.₅O₂": {"bare, it has a deep level in the gap; with the passivant, it is neutral across the gap": ["HSE06", "HISS", "r²SCAN"]}, "lowest_held_charges_as_the_Fermi_level_rises_through_that_gap": {"bare": {"HSE06": ["+2", "0"], "HISS": ["+2", "0"], "TASK": ["+2", "+1", "0"], "r²SCAN": ["+2", "0"]}, "passivated": {"HSE06": ["0"], "HISS": ["0"], "r²SCAN": ["0"]}}, "charge_transition_levels_eV": {"bare": {"+2/+1, which are never the lowest together in HSE06": {"HSE06": 3.17, "HISS": 3.75, "TASK": 2.71, "r²SCAN": 2.31}, "+2/0": {"HSE06": 3.0, "HISS": 3.61, "TASK": 2.93, "r²SCAN": 2.27}, "+1/0, which are never the lowest together in HSE06": {"HSE06": 2.84, "HISS": 3.47, "TASK": 3.14, "r²SCAN": 2.24}}, "passivated": "No deep level was found."}, "agreement_of_the_functionals": {"spread_of_the_binding_energy_at_mid-gap": "0.94 eV, or 9% of HSE06's binding energy", "all_give_the_reaction_with_the_elements_one_sign": true, "all_give_one_effect_on_the_gap": true}, "bare_at_mid-gap_in_HSE06": [{"charge": "+2", "net_spin_moment_mu_B": 0, "atoms": [{"atom": "Si182", "bonds_angstrom": {"O211": 1.557, "O148": 1.569, "O210": 1.622, "O209": 1.872}, "bond_angles_degrees": [85.3, 111.9, 113.6, 113.8, 114.4, 114.6], "iao_charge": 1.86, "iao_charge_in_the_clean_stack": 1.83}, {"atom": "Si185", "bonds_angstrom": {"O194": 1.587, "O224": 1.595, "O237": 1.609, "O209": 1.8}, "bond_angles_degrees": [97.6, 99.1, 108.9, 115.9, 117.0, 119.0], "iao_charge": 1.85, "iao_charge_in_the_clean_stack": 1.84}, {"atom": "Zr43", "bonds_angstrom": {"O94": 1.973, "O147": 2.022, "O115": 2.083, "O128": 2.084, "O105": 2.127, "O205": 2.164}, "iao_charge": 1.53, "iao_charge_in_the_clean_stack": 1.58}, {"atom": "O196", "bonds_angstrom": {"Si154": 1.613, "Si159": 1.634}, "bond_angles_degrees": [119.8], "iao_charge": -0.92, "iao_charge_in_the_clean_stack": -0.82}, {"atom": "Hf50", "bonds_angstrom": {"O127": 1.919, "O135": 2.018, "O105": 2.181, "O214": 2.188, "O137": 2.224, "O119": 2.527, "O242": 2.63}, "iao_charge": 1.62, "iao_charge_in_the_clean_stack": 1.57}, {"atom": "Si154", "bonds_angstrom": {"O145": 1.572, "O141": 1.612, "O196": 1.613, "O242": 1.704}, "bond_angles_degrees": [105.1, 107.0, 108.5, 109.3, 109.8, 116.6], "iao_charge": 1.77, "iao_charge_in_the_clean_stack": 1.77}, {"atom": "O237", "bonds_angstrom": {"Si185": 1.609, "Si159": 1.679}, "bond_angles_degrees": [131.1], "iao_charge": -0.91, "iao_charge_in_the_clean_stack": -0.91}], "distances_across_the_defect_angstrom": {"Si182–Si185": 3.47}, "new_bonds_angstrom": {"Hf50–O137": 2.22, "Si154–O196": 1.61, "Si182–O209": 1.87, "Si185–O237": 1.61}, "broken_bonds_angstrom": {"Zr43–O196": 4.0, "Hf50–O196": 3.53, "Si154–O237": 3.1}, "largest_move_of_a_host_atom_angstrom": {"within 5 Å": 1.96, "beyond": 2.15}, "included_correction_for_periodic_images_eV": 0.36}], "passivated_in_HSE06": [{"charge": "0", "net_spin_moment_mu_B": 0, "atoms": [{"atom": "F262", "bonds_angstrom": {"Si182": 1.577}, "iao_charge": -0.54}, {"atom": "F263", "bonds_angstrom": {"Si185": 1.573}, "iao_charge": -0.54}, {"atom": "Si182", "bonds_angstrom": {"F262": 1.577, "O211": 1.587, "O210": 1.594, "O148": 1.605}, "bond_angles_degrees": [106.2, 107.0, 109.6, 110.1, 111.7, 112.2], "iao_charge": 1.9, "iao_charge_in_the_clean_stack": 1.83}, {"atom": "Si185", "bonds_angstrom": {"F263": 1.573, "O209": 1.606, "O224": 1.609, "O194": 1.612}, "bond_angles_degrees": [104.9, 108.3, 109.3, 109.5, 111.0, 113.6], "iao_charge": 1.9, "iao_charge_in_the_clean_stack": 1.84}], "distances_across_the_defect_angstrom": {"Si182–Si185": 4.11}, "new_bonds_angstrom": {"Si182–F262": 1.58, "Si185–F263": 1.57}, "largest_move_of_a_host_atom_angstrom": {"within 5 Å": 1.08, "beyond": 0.1}, "included_correction_for_periodic_images_eV": 0.0, "near_atoms_angstrom": {"O224": [0.79, 0.94, 0.87], "Si185": [1.09, 0.79, -0.71], "O209": [0.99, -0.75, -1.13], "F262": [-1.46, -0.82, 0.64], "O194": [0.15, 1.71, -1.63], "Si162": [0.21, -1.67, -2.19], "Si182": [-2.27, -1.55, -0.5], "O226": [-2.06, 1.88, -0.35], "O210": [-1.29, -1.93, -1.7], "F263": [2.59, 1.25, -0.87], "Si156": [1.47, 1.92, 1.93], "O211": [-3.36, -0.57, -1.11], "O215": [1.66, 3.39, 1.26], "O220": [2.93, 1.49, 2.43], "O148": [-2.93, -2.86, 0.16], "O228": [-0.9, -3.67, 1.61], "O217": [-3.41, 1.5, 1.92], "O141": [3.31, -1.12, -3.0], "Si173": [-2.48, -3.6, 1.53], "O221": [-2.96, -2.72, 2.78], "O237": [3.38, 1.41, -3.36]}}], "higher_forms_with_the_passivant": {"charge 0": {"r²SCAN": [{"eV_higher": 0.27, "net_spin_moment_mu_B": 0, "new_bonds_angstrom": {"Si182–F262": 1.57, "Si185–F263": 1.58}}]}}, "charges_tried_and_not_held_with_the_passivant": {"r²SCAN": {"+2": "a hole lay in the stack's own filled states, wholly or in part", "+1": "the charge or a change of bonds went elsewhere in the stack"}}, "run_times": ["r²SCAN relaxation in our DFT code, 43 runs (260 to 262 atoms): 148 to 1,425 s each on 16 vCPUs (AMD EPYC, AMD EPYC 9755, AMD EPYC 9R45, Intel Xeon, Intel Xeon 6975P-C, Intel Xeon Platinum 8375C).", "search of the defect's forms with the learned potential PET-MAD, 6 runs (260 to 262 atoms): 168 to 654 s each on 16 vCPUs (AMD EPYC, Intel Xeon).", "r²SCAN single point with a search for lower states in our DFT code, 6 runs (260 to 262 atoms): 239 to 1,339 s each on 16 vCPUs (AMD EPYC, Intel Xeon, Intel Xeon Platinum 8259CL).", "r²SCAN rough single points on the proposed forms in our DFT code, 10 runs (260 to 262 atoms): 125 to 1,507 s each on 16 vCPUs (AMD EPYC, AMD EPYC 9755, Intel Xeon).", "relaxations with a learned potential, and not DFT, 14 runs (260 to 262 atoms): 5 to 19 s each on one shared H100.", "r²SCAN relaxation in our DFT code, 14 runs (260 to 262 atoms): 13 to 42 s each on one H100.", "HSE06 relaxation in our DFT code, 3 runs (261 to 262 atoms): 552 to 638 s each on 16 vCPUs (AMD EPYC, Intel Xeon).", "HSE06 single point with a search for lower states in our DFT code (261 atoms): 51 s on one H200.", "HSE06 relaxation in our DFT code, 6 runs (260 to 262 atoms): 22 to 53 s each on one H100.", "HSE06 single point with a search for lower states in our DFT code, 4 runs (260 to 262 atoms): 53 to 65 s each on one H100.", "r²SCAN single point with a search for lower states in our DFT code, 4 runs (262 atoms): 17 to 42 s each on one H100.", "HISS single point with a search for lower states in our DFT code, 5 runs (260 to 262 atoms): 67 to 82 s each on one H100.", "TASK single point with a search for lower states in our DFT code, 3 runs (260 atoms): 19 to 28 s each on one H100.", "TASK single point with a search for lower states in our DFT code (261 atoms): 261 s on 16 vCPUs (AMD EPYC).", "HSE06 relaxation in our DFT code (262 atoms): 957 s on 32 vCPUs (Intel Xeon).", "HSE06 single point with a search for lower states in our DFT code, 3 runs (262 atoms): 1,470 to 2,971 s each on 32 vCPUs (Intel Xeon)."]}